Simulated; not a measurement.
{"material": "amorphous SiO₂/largely crystalline HfO₂ with an oxide layer of 75% Pb and 25% V", "family": "dipole layers between amorphous silica and largely crystalline hafnia", "design": {"dopant": "Pb", "codopant": "V", "share": 25}, "added_cations_1e14_per_cm2": {"Pb": 5.44, "V": 1.81}, "method": "Learned potentials made this structure. NEP89 quenched the two films, and PET-MAD relaxed them, and then, with every mass set to 25 u, melted the middle of the stack at 5000 K, held it at 3200 K for 4.5 ps, cooled it to 1400 K in 9 ps and then to 100 K, and relaxed it. r²SCAN at 500 eV (PAW, Γ point, dipole correction) then relaxed it for up to 12 steps, towards 0.12 eV/Å. Atoms tagged 0 stayed where the potentials put them, and those tagged 2 moved as one body. The undoped stacks' and crystalline oxides' values were calculated beforehand in the DFT code, with the same PAW files. A threshold shift is the vacuum step of a blank, which is the same stack with a layer of HfO₂, less this stack's.", "check_against_measurements": "This method missed its check: for six elements, differences between mean shifts were 0.32 V off, where 0.25 was allowed and predicting no change gives 0.44. That supports a large change's direction, and not its size. The other quantities are unchecked. No measured shift was compared for Pb. No measured shift was compared for V.", "limits": "There is no silicon channel, gate metal or fixed charge, and the layer was put at the interface by hand. The potentials have no explicit long-range electrostatics. PET-MAD's energies favour large dipoles more than r²SCAN's do, so it probably exaggerates differences between layers. The slab's free faces can set its gap. The melt's height is fixed by an assumed volume for each oxide, which the added thickness mostly repeats.", "note": "This is one small glass. Its step scatters from glass to glass by 0.6 to 1.2 V, depending on the layer, so only the mean of many is a prediction. A state's shares are as the DFT code divides it among the atoms, and another division would give other shares.", "zero_of_the_shifts": "The blank only adds HfO₂ to HfO₂, which should shift nothing, yet its vacuum step lies 0.26 ± 0.05 V from that of the stack with no layer, for an unknown cause. So the zero of these shifts is unsure by about that much, and those from the blank were mostly more negative than the measured ones.", "threshold_shift_of_all_cells_V": {"mean": -0.784, "standard_error": 0.07, "cells": 127, "mean_from_the_stack_with_no_layer": -0.523}, "r2SCAN": {"vacuum_step_hafnia_less_silica_eV": 1.51, "slab_gap_eV": 0.808, "highest_filled_state_shares": {"Si": 0.0, "O": 0.95, "Hf": 0.05, "Pb": 0.0, "V": 0.0}, "lowest_empty_state_shares": {"Si": 0.02, "O": 0.27, "Hf": 0.0, "Pb": 0.0, "V": 0.71}, "threshold_shift_V": -3.294, "largest_force_left_eV_per_angstrom": 0.093, "dopants": {"Pb": {"effective_coordination_number": 3.98, "oxygen_bond_angstrom": 2.385, "share_of_its_oxygens_on_Si": 0.28, "share_of_its_oxygens_on_Hf": 0.67}, "V": {"effective_coordination_number": 3.4, "oxygen_bond_angstrom": 1.683, "share_of_its_oxygens_on_Si": 0.29, "share_of_its_oxygens_on_Hf": 0.29}}, "Si_O_Si_bridges": 44, "oxygens_on_one_Si": 8, "O_O_bonds": 0}, "structure_from_the_learned_potentials": {"cell_angstrom": [10.5, 10.5, 30.0], "elements": "Si Si Si O O Si O Si O O O O O Si O Si O Si O O O Si O O Si O O O O O Si Si Si O Si Si O Si O O O O Si O Si O O O O O Si Si O O O Si Si O O O Si O O Si O O O O O O O O O O Hf O Hf Hf Hf O O Hf O O O O O O Hf Hf O Hf Hf O O Hf Hf O O Hf Hf Hf O O O Hf O Hf O Hf Hf O O O O O Hf O O Hf O O O O O O O O O O Hf O O O O O Hf O O Hf O O O Hf Pb O O O V Pb Pb Pb O O O O V O Pb Pb O O O", "tags": "0111111110000101010111011111001000110011111001111100000000010000100101112111222211211221122121221212212121112212111211221111212112112221212222211111111111111111111", "positions_angstrom": [[6.223, 4.49, 6.663], [7.468, 3.136, 9.164], [6.197, 1.523, 11.248], [2.464, 2.476, 15.496], [8.059, 4.955, 14.376], [9.716, 6.239, 10.627], [3.277, 5.341, 11.706], [8.564, 6.196, 13.498], [9.278, 5.648, 12.07], [4.187, 0.811, 6.012], [7.568, 8.087, 6.114], [6.368, 3.982, 8.19], [7.666, 4.291, 5.915], [4.03, 6.702, 11.224], [9.73, 7.758, 7.595], [2.969, 1.843, 14.106], [4.166, 2.169, 8.206], [5.814, 0.583, 14.133], [9.373, 4.705, 7.849], [6.2, 1.632, 12.85], [1.811, 1.034, 13.326], [0.833, 0.081, 12.466], [4.89, 8.663, 6.467], [7.199, 7.103, 13.218], [6.166, 8.216, 12.647], [8.227, 6.533, 9.947], [6.682, 8.432, 11.101], [7.402, 0.548, 10.752], [3.679, 10.112, 8.306], [10.27, 10.38, 7.322], [7.603, 0.323, 9.154], [9.988, 9.17, 8.336], [6.169, 7.696, 6.923], [6.127, 0.39, 8.488], [6.723, 7.242, 9.992], [2.392, 4.38, 12.709], [9.416, 6.224, 5.565], [9.2, 7.764, 6.06], [0.296, 5.218, 9.792], [1.097, 3.687, 11.892], [10.454, 9.654, 13.365], [1.719, 9.674, 11.401], [1.494, 8.442, 10.386], [8.571, 9.499, 9.013], [10.389, 3.931, 8.862], [5.384, 6.323, 10.342], [8.085, 1.775, 8.491], [6.612, 2.958, 10.535], [0.189, 7.528, 10.843], [6.098, 9.581, 13.509], [9.216, 4.729, 6.219], [3.746, 9.859, 6.686], [6.428, 7.874, 8.546], [5.076, 3.48, 6.057], [2.205, 9.547, 6.145], [0.645, 10.102, 5.989], [0.906, 2.618, 6.32], [0.977, 9.071, 8.956], [0.717, 1.18, 5.517], [3.363, 3.121, 13.116], [3.995, 2.358, 6.586], [5.842, 6.102, 6.624], [2.51, 2.918, 6.194], [4.596, 0.791, 8.968], [4.761, 1.039, 10.575], [0.59, 2.769, 7.94], [10.373, 3.712, 5.643], [2.884, 7.571, 10.401], [10.183, 8.895, 5.294], [4.653, 7.548, 12.495], [6.271, 5.725, 19.141], [1.879, 5.178, 13.984], [9.766, 4.594, 22.884], [9.737, 0.753, 19.1], [4.47, 4.653, 19.533], [2.384, 8.536, 18.704], [1.017, 0.459, 23.177], [6.266, 8.368, 24.274], [2.762, 3.121, 24.276], [6.266, 9.842, 22.884], [9.896, 3.487, 19.127], [9.77, 2.12, 20.597], [6.265, 1.869, 22.691], [0.979, 0.689, 21.068], [6.615, 8.613, 18.88], [4.514, 1.825, 24.649], [1.016, 1.83, 24.649], [4.524, 0.729, 20.858], [6.162, 1.978, 20.487], [9.766, 3.123, 24.276], [2.767, 9.844, 22.89], [9.768, 7.334, 20.578], [6.263, 3.12, 24.276], [1.237, 7.192, 16.229], [1.016, 7.078, 24.65], [9.769, 8.372, 24.278], [0.885, 9.968, 19.369], [2.766, 1.872, 22.69], [4.222, 0.836, 14.256], [4.516, 0.458, 23.176], [4.513, 5.706, 23.169], [6.547, 2.463, 17.043], [6.269, 7.118, 22.687], [4.518, 5.99, 21.087], [8.012, 1.825, 24.647], [8.079, 9.89, 19.457], [8.084, 5.952, 20.998], [2.759, 2.034, 20.521], [8.017, 7.075, 24.643], [1.015, 5.711, 23.173], [6.307, 7.324, 20.495], [1.012, 4.272, 24.702], [7.864, 3.2, 20.591], [6.574, 0.993, 15.474], [1.082, 3.205, 20.865], [4.514, 4.266, 24.697], [8.126, 4.659, 19.249], [1.047, 8.494, 20.816], [9.772, 1.874, 22.692], [2.766, 8.37, 24.276], [9.761, 5.981, 19.003], [2.812, 3.486, 19.024], [6.764, 0.901, 18.702], [7.951, 0.699, 21.054], [8.014, 4.267, 24.698], [8.031, 8.478, 20.948], [9.768, 9.844, 22.889], [4.506, 8.396, 20.419], [2.856, 5.952, 19.092], [6.265, 4.592, 22.884], [2.783, 7.364, 20.543], [7.947, 3.753, 17.399], [4.517, 7.073, 24.642], [2.764, 7.121, 22.689], [9.776, 7.124, 22.69], [5.627, 3.113, 18.733], [8.014, 5.706, 23.171], [9.708, 8.724, 19.033], [2.763, 4.594, 22.887], [8.015, 0.456, 23.176], [4.518, 9.515, 24.701], [8.014, 9.516, 24.702], [1.018, 9.52, 24.706], [1.092, 4.644, 19.353], [4.672, 9.852, 18.628], [9.155, 3.379, 9.939], [2.25, 0.935, 18.864], [4.521, 3.267, 20.969], [1.974, 8.594, 16.963], [0.778, 1.945, 16.983], [1.198, 7.749, 13.874], [9.729, 5.841, 16.496], [0.038, 1.176, 11.441], [5.46, 3.571, 15.851], [9.679, 7.01, 14.292], [0.881, 9.903, 17.084], [10.077, 2.83, 11.684], [9.216, 2.82, 12.988], [6.009, 4.268, 13.9], [2.863, 4.811, 16.069], [3.304, 8.971, 16.109], [0.977, 4.467, 17.196], [0.999, 5.955, 20.993]]}, "structure_after_r2SCAN": {"cell_angstrom": [10.5, 10.5, 30.0], "elements": "Si Si Si O O Si O Si O O O O O Si O Si O Si O O O Si O O Si O O O O O Si Si Si O Si Si O Si O O O O Si O Si O O O O O Si Si O O O Si Si O O O Si O O Si O O O O O O O O O O Hf O Hf Hf Hf O O Hf O O O O O O Hf Hf O Hf Hf O O Hf Hf O O Hf Hf Hf O O O Hf O Hf O Hf Hf O O O O O Hf O O Hf O O O O O O O O O O Hf O O O O O Hf O O Hf O O O Hf Pb O O O V Pb Pb Pb O O O O V O Pb Pb O O O", "tags": "0111111110000101010111011111001000110011111001111100000000010000100101112111222211211221122121221212212121112212111211221111212112112221212222211111111111111111111", "positions_angstrom": [[6.223, 4.49, 6.663], [7.458, 3.116, 9.171], [6.169, 1.487, 11.258], [2.359, 2.226, 15.423], [7.87, 4.664, 14.153], [9.631, 6.181, 10.589], [3.231, 5.142, 11.576], [8.378, 5.995, 13.422], [9.211, 5.572, 12.012], [4.187, 0.811, 6.012], [7.568, 8.087, 6.114], [6.368, 3.982, 8.19], [7.666, 4.291, 5.915], [3.933, 6.534, 11.118], [9.73, 7.758, 7.595], [2.86, 1.647, 14.024], [4.166, 2.169, 8.206], [5.696, 0.395, 14.041], [9.373, 4.705, 7.849], [6.134, 1.532, 12.849], [1.654, 0.894, 13.253], [0.731, -0.115, 12.412], [4.89, 8.663, 6.467], [7.007, 6.884, 13.125], [6.036, 8.045, 12.568], [8.139, 6.404, 9.881], [6.613, 8.31, 11.056], [7.379, 0.515, 10.754], [3.679, 10.112, 8.306], [10.27, 10.38, 7.322], [7.596, 0.311, 9.162], [9.988, 9.17, 8.336], [6.169, 7.696, 6.923], [6.127, 0.39, 8.488], [6.651, 7.133, 9.952], [2.33, 4.162, 12.557], [9.416, 6.224, 5.565], [9.2, 7.764, 6.06], [0.275, 5.212, 9.781], [1.117, 3.45, 11.613], [10.3, 9.462, 13.25], [1.713, 9.495, 11.421], [1.437, 8.33, 10.357], [8.571, 9.499, 9.013], [10.389, 3.931, 8.862], [5.294, 6.219, 10.215], [8.069, 1.758, 8.482], [6.601, 2.919, 10.534], [0.052, 7.509, 10.739], [5.978, 9.418, 13.382], [9.216, 4.729, 6.219], [3.746, 9.859, 6.686], [6.428, 7.874, 8.546], [5.076, 3.48, 6.057], [2.205, 9.547, 6.145], [0.645, 10.102, 5.989], [0.906, 2.618, 6.32], [0.977, 9.071, 8.956], [0.717, 1.18, 5.517], [3.279, 2.905, 13.006], [3.995, 2.358, 6.586], [5.842, 6.102, 6.624], [2.51, 2.918, 6.194], [4.596, 0.791, 8.968], [4.737, 1.018, 10.567], [0.59, 2.769, 7.94], [10.373, 3.712, 5.643], [2.772, 7.386, 10.296], [10.183, 8.895, 5.294], [4.52, 7.406, 12.371], [5.971, 5.255, 19.002], [1.71, 4.918, 13.799], [9.463, 4.057, 22.727], [9.453, 0.253, 18.937], [4.176, 4.155, 19.392], [2.124, 8.06, 18.532], [0.714, -0.078, 23.02], [5.963, 7.831, 24.117], [2.459, 2.584, 24.119], [5.963, 9.304, 22.728], [9.593, 2.992, 19.004], [9.476, 1.602, 20.454], [5.963, 1.332, 22.534], [0.686, 0.169, 20.901], [6.306, 8.129, 18.728], [4.211, 1.288, 24.492], [0.713, 1.292, 24.492], [4.241, 0.215, 20.66], [5.89, 1.476, 20.36], [9.463, 2.586, 24.12], [2.464, 9.307, 22.734], [9.466, 6.832, 20.44], [5.96, 2.583, 24.119], [1.019, 6.734, 16.087], [0.713, 6.54, 24.493], [9.466, 7.835, 24.121], [0.576, 9.45, 19.228], [2.463, 1.335, 22.534], [4.099, 0.615, 14.109], [4.213, -0.079, 23.019], [4.211, 5.169, 23.013], [6.371, 2.055, 16.955], [5.966, 6.581, 22.53], [4.207, 5.477, 20.927], [7.709, 1.288, 24.49], [7.786, 9.384, 19.291], [7.788, 5.445, 20.85], [2.475, 1.525, 20.38], [7.714, 6.538, 24.486], [0.712, 5.174, 23.016], [5.998, 6.838, 20.353], [0.709, 3.735, 24.546], [7.584, 2.689, 20.486], [6.476, 0.657, 15.387], [0.802, 2.688, 20.708], [4.211, 3.729, 24.54], [7.815, 4.166, 19.167], [0.758, 7.979, 20.658], [9.469, 1.337, 22.536], [2.464, 7.833, 24.119], [9.439, 5.484, 18.852], [2.524, 2.97, 18.85], [6.509, 0.443, 18.538], [7.652, 0.179, 20.89], [7.711, 3.73, 24.542], [7.732, 7.975, 20.79], [9.465, 9.307, 22.732], [4.202, 7.898, 20.283], [2.556, 5.453, 18.927], [5.962, 4.054, 22.727], [2.493, 6.853, 20.407], [7.733, 3.39, 17.227], [4.214, 6.536, 24.486], [2.462, 6.584, 22.532], [9.474, 6.586, 22.533], [5.438, 2.686, 18.628], [7.712, 5.169, 23.015], [9.416, 8.211, 18.882], [2.46, 4.057, 22.731], [7.713, -0.081, 23.019], [4.215, 8.978, 24.544], [7.712, 8.979, 24.545], [0.715, 8.983, 24.549], [0.793, 4.137, 19.232], [4.382, 9.402, 18.507], [9.139, 3.347, 9.909], [1.968, 0.419, 18.702], [4.218, 2.753, 20.81], [1.704, 8.164, 16.812], [0.692, 1.46, 16.941], [0.938, 7.461, 13.815], [9.43, 5.368, 16.438], [-0.038, 0.945, 11.311], [5.266, 3.159, 15.759], [9.403, 6.837, 14.286], [0.552, 9.409, 16.927], [10.08, 2.61, 11.565], [9.315, 2.676, 12.922], [5.703, 4.215, 13.992], [2.563, 4.549, 16.033], [2.97, 8.619, 15.89], [0.691, 4.048, 17.07], [0.695, 5.441, 20.832]]}, "run_times": ["melt and quench of 2 cells with the learned potential PET-MAD, 64 runs (163 atoms): 3,244 to 5,828 s each on 4 vCPUs (AMD EPYC, Intel Xeon).", "r²SCAN relaxation, 127 runs (163 atoms): 108 to 819 s each on 16 vCPUs (AMD EPYC, Intel Xeon).", "HSE06 single point, 4 runs (163 atoms): 756 to 891 s each on 16 vCPUs (AMD EPYC)."]}